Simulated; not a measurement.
{"material": "amorphous As₁₁Se₄₈Te₃₀S₁₁", "family": "infrared chalcogenide glasses", "design": {"base": "Se", "second": "Te", "second_percent": 30, "third": "S", "third_percent": 11, "fourth": "As", "fourth_percent": 11}, "nominal_atomic_percent": {"As": 11.0, "S": 11.0, "Se": 48.0, "Te": 30.0}, "method": "One cell of this glass. A learned potential (a NEP) made a melt of about 100 atoms at 1400 K. The DFT code then cooled it on r²SCAN+rVV10's own forces, from 1200 to 300 K at 14 K/ps under 0.3 GPa, at Γ, with large-core PAW datasets, a cutoff of 300 eV, a smearing of 0.15 eV, steps of 7 fs and a loose convergence of the electrons. It then relaxed the atoms and the volume at 0 K, with its usual datasets. One cell's values scatter about the glass's. The load was chosen to bring six trial glasses near their measured densities when a learned potential cooled them. So fast a quench leaves more disorder than a real glass has, and the composition may really crystallise or unmix. The DFT code calculated the cells in r²SCAN+rVV10 at Γ, without spin. A cell counts as relaxed if no force is over 0.15 eV/Å. A learned potential proposes how the ions follow a strain or a field, and directions in which it slides are pinned. That can leave one cell's modulus a fifth too high. The moduli are Voigt's averages, an upper bound. Neighbours are counted within 0.4 Å of the sum of their covalent radii but not across four-membered rings, and their means are over the atoms. The mean bond length averages each kind of bond's median. The formation energy is from the elements' crystals, in the same build and at the same cutoff but on their own k-meshes, with no correction. The electrons' responses are plain r²SCAN's. ε∞ and the Born charges are by perturbation theory, on a shifted 2×2×2 mesh. The spectrum is the DFT code's, of independent electrons on a 2×2×2 mesh, with the empty bands raised by HSE06's shift. Tauc's line is fitted where α is 100,000 to 400,000 per cm. The index is at 1550 nm, from that spectrum alone. The index leaves out the defects' absorption, below the Tauc gap or under 0.25 eV in r²SCAN. From that cut up to the foot of the range of Tauc's fit, or to 0.2 eV above the cut if that is higher, ε₂ is capped by a curve of Tauc's form, (1 − cut/E)², which is scaled to meet the spectrum there, so that ε₂ falls to zero with no step. That shape is a choice. The cut, and the share of ε₂ that the cap keeps, are the whole glass's. A nearly gapless cell's index can be a fifth from the others'. In plain r²SCAN this cell's gap is 1.17 eV at Γ, but 0.96 eV on the spectrum's mesh, so a gap at Γ overstates its band gap.", "check_against_measurements": "None of these values has been checked against measurements.", "atoms_in_the_cell": {"As": 12, "S": 11, "Se": 49, "Te": 31}, "density_g_per_cm3": 4.547, "youngs_modulus_gpa": null, "mean_coordination": 2.155, "mean_bond_length_angstrom": 2.473, "formation_energy_ev_per_atom": 0.051, "static_dielectric_constant": 12.682, "refractive_index": 2.95, "tauc_gap_ev": 1.304, "bulk_modulus_gpa": null, "shear_modulus_gpa": null, "electronic_dielectric_constant": 8.748, "hse06_gap_between_levels_at_gamma_ev": 1.638, "failures": [], "structure_relaxed_by_dft": {"cubic_cell_side_angstrom": 14.91, "positions_angstrom": {"As": [[14.633, 8.586, 1.398], [4.032, 13.94, 6.18], [8.323, 1.212, 2.657], [5.625, 3.862, 3.579], [3.33, 11.131, 11.293], [0.477, 13.952, 3.528], [8.844, 9.016, 12.997], [14.2, 2.42, 3.937], [4.828, 8.612, 0.517], [0.767, 1.839, 13.269], [12.768, 0.493, 6.123], [11.282, 8.682, 3.023]], "S": [[13.137, 7.046, 0.737], [6.482, 0.115, 11.275], [1.141, 1.277, 3.398], [8.694, 10.131, 9.437], [2.724, 9.78, 2.735], [7.441, 0.656, 7.837], [3.472, 10.423, 0.952], [7.012, 0.513, 14.879], [6.794, 9.845, 12.851], [9.63, 2.73, 1.592], [14.525, 9.942, 14.438]], "Se": [[9.438, 14.035, 2.299], [2.634, 7.42, 6.456], [6.257, 2.302, 6.996], [0.367, 3.973, 5.395], [3.252, 4.151, 3.195], [2.845, 6.447, 2.993], [13.572, 9.061, 8.227], [11.965, 8.933, 10.006], [9.462, 1.112, 4.879], [13.755, 0.301, 11.141], [3.653, 4.031, 13.847], [0.842, 8.726, 5.684], [13.184, 10.106, 2.618], [6.017, 14.115, 4.845], [9.626, 5.787, 14.255], [8.763, 12.617, 6.327], [14.285, 4.781, 11.063], [10.087, 10.547, 14.487], [5.027, 13.043, 8.199], [1.121, 11.978, 11.36], [3.039, 6.927, 0.715], [4.544, 12.346, 13.063], [1.494, 11.616, 8.055], [14.065, 0.901, 0.036], [2.901, 8.995, 12.491], [13.066, 14.037, 2.874], [9.983, 8.322, 8.95], [8.0, 0.997, 9.969], [4.501, 9.909, 4.042], [2.319, 3.44, 10.551], [2.33, 0.043, 13.118], [5.056, 2.399, 12.95], [5.524, 5.474, 5.437], [12.116, 13.413, 4.941], [5.571, 10.976, 7.133], [13.339, 3.597, 1.969], [2.049, 2.784, 0.215], [11.63, 11.09, 12.812], [5.914, 8.523, 2.639], [8.131, 7.537, 14.765], [6.535, 5.071, 1.745], [14.723, 6.014, 9.126], [1.419, 13.198, 1.412], [14.838, 14.677, 7.092], [3.253, 5.509, 9.868], [2.906, 8.372, 8.604], [9.834, 10.669, 2.999], [11.334, 8.195, 5.362], [10.581, 12.819, 11.613]], "Te": [[12.01, 5.784, 11.932], [4.751, 0.392, 1.053], [8.191, 13.368, 0.05], [9.918, 1.98, 12.807], [9.825, 12.078, 8.635], [8.293, 10.536, 4.988], [14.024, 12.524, 8.212], [8.815, 4.6, 2.922], [11.914, 14.685, 12.9], [11.123, 0.419, 8.186], [14.347, 13.281, 14.721], [7.825, 4.116, 13.299], [9.276, 4.606, 7.024], [5.021, 13.178, 2.683], [1.764, 11.131, 5.573], [2.282, 14.309, 10.666], [14.698, 5.169, 0.489], [12.426, 5.462, 7.98], [3.8, 1.504, 7.116], [4.994, 6.462, 11.494], [7.414, 5.311, 10.848], [10.758, 3.252, 5.108], [12.05, 3.641, 13.633], [13.443, 5.81, 5.442], [12.757, 2.114, 9.652], [6.801, 12.25, 11.908], [5.349, 9.058, 8.736], [12.565, 10.434, 6.361], [4.306, 1.855, 10.435], [0.41, 8.592, 12.626], [7.823, 6.511, 5.632]]}}, "notes_on_the_results": {"why_null": "Values of youngs_modulus_gpa, bulk_modulus_gpa and shear_modulus_gpa that aren't known to be sound are left out."}, "run_times": ["melt and quench on a learned NEP in LAMMPS, and an anneal on PET-MAD-S 1.6, of which only 4 hot melts are used here, 6 runs (97 to 103 atoms): 821 to 1,301 s each on 4 vCPUs (AMD EPYC).", "r²SCAN+rVV10 dynamics in the DFT code, for one of a quench's four stages, 16 runs (97 to 103 atoms): 273 to 456 s each on one H100.", "r²SCAN+rVV10 relaxation, 4 runs (97 to 103 atoms): 722 to 1,427 s each on 8 vCPUs (Intel Xeon).", "r²SCAN optical spectrum and HSE06 levels in the DFT code, 4 runs (97 to 103 atoms): 140 to 273 s each on 16 vCPUs (AMD EPYC, Intel Xeon).", "r²SCAN+rVV10 elastic constants in the DFT code, with the ions' moves proposed by the learned potential PET-MAD-S 1.6, 4 runs (97 to 103 atoms): 315 to 564 s each on 16 vCPUs (AMD EPYC, Intel Xeon).", "r²SCAN response to a field in the DFT code, 4 runs (97 to 103 atoms): 21 to 24 s each on one H100.", "r²SCAN+rVV10 force constants in the DFT code, along moves proposed by the learned potential PET-MAD-S 1.6, 3 runs (97 to 103 atoms): 191 to 221 s each on 16 vCPUs (AMD EPYC, Intel Xeon).", "r²SCAN+rVV10 force constants in the DFT code, with no result: 180 s on 16 vCPUs (AMD EPYC)."]}